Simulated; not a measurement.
{"formula": "Eu2SeAt2", "space_group": "R-3m", "property": "relaxed structure and formation energy", "method": {"name": "r²SCAN+rVV10", "program": "our DFT code", "known_error": "On layered crystals in our tests, it missed measured formation enthalpies by 0.08 eV per atom and volumes by 1.9% on average."}, "notes": ["DFT took every step of the relaxation. No distortion of lower symmetry was looked for, except any that an order of spins or orbitals brings, so the crystal may be unstable against one.", "The values with spin–orbit coupling rest on a further run, with no atom moved and the spins started along c. All the others leave it out. In our tests on six compounds, our DFT code and VASP differed by 0.01 eV per atom on average in the coupling's effect on the formation energy.", "The hull is built from a list of measured and predicted phases of these elements, in the same method. Most of those were relaxed by a learned potential and then loosely by DFT, which in a few left the potential's cell as it was.", "Our list of phases has no other structure of this formula, so none was compared.", "Nearly all the compounds of At from which the hull is built are copies of like elements' compounds, so a missing competing phase is likelier than usual.", "r²SCAN can make the volume of a compound of divalent Eu 5% too small. Spin–orbit coupling, left out unless a result names it, is strong in At. In our r²SCAN tests it raised four astatides' formation energies by 0.2 eV per At atom, lowered KAtF₄'s by as much, and narrowed the astatides' gaps by up to 0.9 eV.", "Astatine has no stable isotope, so this crystal is radioactive.", "With spin–orbit coupling a gap in r²SCAN+rVV10 is usually too narrow, so it needn't be nearer the real one than the gap without.", "r²SCAN+rVV10 can choose the wrong magnetic order, or give one to a crystal that really has none."], "caution": "Some of these results are doubtful; see the notes after them.", "structure": {"cell": {"a": 4.477, "c": 32.732}, "sites": [["Eu", "6c", 0, 0, 0.3851], ["Se", "3a", 0, 0, 0], ["At", "6c", 0, 0, 0.2191]], "relaxed_in": "r²SCAN+rVV10", "before_relaxation": {"source": "a guess, made by putting other elements into a structure that a learned potential had relaxed, and scaling its cell", "space_group": "R-3m", "cell": {"a": 4.446, "c": 35.34}, "sites": [["Eu", "6c", 0, 0, 0.3789], ["Se", "3a", 0, 0, 0], ["At", "6c", 0, 0, 0.2275]]}}, "values": {"formation_energy_eV_per_atom": -1.871, "energy_above_hull_meV_per_atom": 21, "band_gap_eV": 0.14, "gap_is_direct": false, "least_direct_gap_eV": 0.24, "density_g_per_cm3": 7.04, "volume_Å3_per_atom": 37.87, "magnetic_order": "ferromagnetic", "kind_of_order_is_decided_in_this_method": false, "net_moment_μB_per_formula_unit": 14.0, "formation_energy_with_spin_orbit_eV_per_atom": -1.784, "band_gap_with_spin_orbit_eV": 0.0, "dimensions_of_bonding": 2, "is_polar": false, "nearest_neighbours_Å": {"Eu–Se": 3.09, "Eu–At": 3.3}, "neighbours": {"Eu": "3 Se at 3.09 Å and 3 At at 3.30 Å [EuSe₃At₃ octahedron, angles 86 to 93°]", "Se": "6 Eu at 3.09 Å", "At": "3 Eu at 3.30 Å"}, "lowest_mixture_of_other_formulas": [{"formula": "EuAt2", "space_group": "P-3m1", "share_of_atoms": 0.6, "formation_energy_eV_per_atom": -1.584, "structure_is_by_analogy": true}, {"formula": "EuSe", "space_group": "Fm-3m", "share_of_atoms": 0.4, "formation_energy_eV_per_atom": -2.353, "structure_is_from": "the Materials Project"}], "energy_above_that_mixture_meV_per_atom": 21}, "notes_on_the_results": {"notes": ["Another state ties with parallel spins, which are shown by convention.", "Through its 3 Se, Eu shares edges with 3 Eu, and corners with 9 Eu (Eu–Se–Eu 93 to 180°). That count leaves out At.", "The strongest bonds, judged by their lengths, form layers, and the shortest contact between those is At–At at 4.30 Å.", "The formation energy is relative to distorted bcc Eu (antiferromagnetic in r²SCAN+rVV10), trigonal Se and solid At₂ (a calculated form, as the solid has never been made).", "The magnetic order is undecided, since the lowest states are too close to rank with confidence.", "The band gap is indirect, from Γ to the zone-boundary point k = (0.5, 0, 0.5). Both edges of the gap belong to the majority spin. The least direct gap within one spin lies at the zone-boundary point k = (0.5, 0, 0.5). r²SCAN puts europium's filled 4f states too high, so the real gap may be much wider than r²SCAN's. Here k is in the reciprocal axes of the conventional cell.", "With spin–orbit coupling it has no gap, as the valence and conduction bands, of both spins together, touch."]}, "run_times": {"relaxation_and_ground_state": ["Our DFT code, r²SCAN+rVV10 single point, 12 runs (spin-polarised): from 26 s (5 atoms, 98 k-points, light settings) to 2.8 min (5 atoms, 338 k-points, light settings) on 4 vCPUs (Intel Xeon), summing to 13 min.", "Our DFT code, r²SCAN+rVV10 single point, 8 runs (spin-polarised, light settings): from 11 s (10 atoms, 50 k-points) to 56 s (10 atoms, 196 k-points) on 16 vCPUs, summing to 4.2 min.", "Our DFT code, r²SCAN+rVV10 relaxation, 3 runs (spin-polarised): from 18 s (5 atoms, 338 k-points, 2 steps) to 5.1 min (5 atoms, 100 k-points, 26 steps) on 16 vCPUs, summing to 6.2 min.", "Our DFT code, r²SCAN+rVV10 relaxation (5 atoms, 100 k-points, spin-polarised, 2 steps): 2.0 min on 4 vCPUs (Intel Xeon).", "Our DFT code, r²SCAN+rVV10 single point with band energies, 2 runs (5 atoms, 338 k-points, spin-polarised): 12 s (bands at 34 k-points) and 44 s (bands at 95 k-points) on 16 vCPUs.", "Our DFT code, r²SCAN+rVV10 single point with band energies (5 atoms, 100 k-points, bands at 12 k-points, spin-polarised): 46 s on 4 vCPUs (Intel Xeon).", "Our DFT code, r²SCAN+rVV10+SOC single point with band energies (5 atoms, 100 k-points, bands at 12 k-points): 34 s on 16 vCPUs (AMD EPYC).", "Together these used 4.3 vCPU-hours."]}}